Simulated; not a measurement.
{"formula": "ZrO2", "space_group": "Pca2_1", "property": "point defect", "of": {"defect": "F on O's site", "site": ["O", "4a", 0.1342, 0.4323, 0.3582]}, "method": {"name": "r²SCAN supercell at one k-point, searched from several starting structures in PBEsol, corrected for its size, and set against HSE06's band edges, with the energies of the states that are stable or nearly so from a larger supercell of 192 atoms", "program": "VASP 6.6.1, with our DFT code for the band edges and the permittivity, and pydefect 0.10.1 for the correction", "known_error": "Twenty donors' levels were 0.15 eV from measured ones on average, but the seven deeper than 0.1 eV were 0.4 off and the worst 1.4; formation energies were 0.5 eV off for Schottky and Frenkel pairs, nearly all in halides, and a like calculation of neutral oxygen vacancies was 0.8 eV off; those tests had no larger supercell."}, "notes": ["Only the nearest neighbours are listed, so longer bonds may be left out. An element's sites are numbered in the order in which the structure lists them. HSE06 often makes so wide a gap too narrow, by a few tenths of an eV or, in the widest, by over 2 eV, so levels may lie further from one edge or both than is given, and one just inside the true gap may be missed. The edges' error also passes into the formation energies of charged states, and of those with a shallow or localised carrier.", "The remaining notes are on the crystal's structure and ground state.", "The gap in r²SCAN is typically 20 to 30% too narrow, by our tests."], "caution": "Some of these results are doubtful; see the notes after them.", "values": {"host_band_gap_eV": 5.5, "stable_charges": [1, 0], "further_charges_may_be_stable": true, "transition_levels": [{"charges": "+1/0", "above_valence_band_eV": 4.91, "below_conduction_band_eV": 0.58, "kind": "electron localised at the defect"}], "formation_energy_with_fermi_level_at_valence_band_top_eV": {"+1": -4.3, "0": 0.61}, "formation_energy_with_fermi_level_in_mid_gap_eV": -1.55, "growth_for_these_energies": {"favours_the_defect": "most", "chemical_potentials_from_elements_at_0_K_eV": {"F": -4.95, "O": -5.37}, "in_equilibrium_with": ["solid ZrF₄ from the Materials Project", "solid ZrO (structure by analogy)"]}, "unpaired_electrons": {"+1": 0, "0": 1}, "capture_of_a_carrier": {"charge_before": 0, "captures": "hole", "zero_phonon_line_eV": 4.91, "relaxation_energy_eV": 0.79, "mean_phonon_energy_meV": 66, "huang_rhys_factor": 11.9, "classical_barrier_to_nonradiative_capture_eV": 5.41, "emission_peak_if_radiative_eV": 4.13, "emission_width_at_300_K_eV": 0.58}}, "structure": {"cell": {"a": 5.287, "b": 5.073, "c": 5.098}, "sites": [["Zr", "4a", 0.0306, 0.2336, 0], ["O", "4a", 0.1342, 0.4323, 0.3582], ["O", "4a", 0.2294, 0.9637, 0.7512]], "relaxed_in": "r²SCAN", "starting_structure": "a calculated one from the Materials Project"}, "ground_state": {"method": "r²SCAN", "program": "our DFT code", "energy_above_hull_meV_per_atom": 17, "magnetic_order": "none"}, "notes_on_the_results": {"notes": ["Charges from +1 to −1 were calculated, in a supercell of 96 atoms whose images lie 10.6 Å apart. There, at one mean-value k-point, away from Γ, VASP relaxed 26 defect structures with PBEsol, and then, with r²SCAN, the best at each charge that the defect held. A relaxation stops, often at its first step in the second functional, once it is predicted to gain under 4 meV more in the first or 8 meV in the second, and that gain is counted. One that runs out of steps may have up to 50 meV left. The size correction (after Kumagai and Oba) uses a static permittivity of 22 to 28 by axis. Each of two sites of O had its own search through the charges. The numbers here are for the site O1, on which the defect costs least in r²SCAN, to within 0.05 eV, at a charge of 0.", "Aligned by the mean electrostatic potential, HSE06's valence-band top lies 0.73 eV below r²SCAN's, and its conduction-band bottom 0.38 eV above r²SCAN's, whose gap is 4.39 eV with the supercell's settings. Unless it is said below, a deep level stays put while those edges move, so its depth changes by that edge's shift.", "With r²SCAN, VASP also relaxed the states that are stable or nearly so in a larger supercell, of 192 atoms whose images lie 14.4 Å apart, and corrected them likewise. That changed their energies by 0.00 eV at +1 and −0.01 eV at 0 with the electron trapped. The results include those changes, while the structures, the relaxation that follows a capture and any other state's energy are the first cell's. Counting from the valence-band top, the first cell alone gave (+1/0) at 4.92 eV.", "At the level (+1/0) the electron is localised on a single Zr (one with 1 F and 6 O neighbours). Its energy is taken from the orbital that it fills, in the distorted cell with that orbital empty, since r²SCAN would spread it out, and moves with the conduction-band bottom from r²SCAN to HSE06. It isn't known whether the defect can turn negative, since no starting structure put a second electron into the first one's distortion.", "At a charge of +1, it has 3 Zr at 2.16 to 2.31 Å and 1 O at 2.50 Å, where O had 3 Zr at 2.04 to 2.16 Å and 1 O at 2.54 Å. At a charge of 0 the defect has the localised electron. 52% of its orbital is on one Zr, with 14% on another Zr nearby. The first Zr's 6 bonds to O, of 2.10 to 2.24 Å, change by between −0.04 and +0.12 Å, and its bond to F, of 2.16 Å, lengthens by 0.04 Å.", "At a charge of 0 the defect can capture a hole from the valence-band top, which frees 4.91 eV. The atoms then move, by 1.7 amu^½ Å in mass-weighted distance, and give 0.79 eV to phonons, so the emission peaks at 4.13 eV. Of that relaxation, 0.26 eV is the correction for the cell's size, mostly for the ions' polarisation beyond it. The motion and its forces are only those within the cell. By the forces that set off that motion, the phonons' mean energy is 66 meV, and so the Huang–Rhys factor is 12. That makes the band 0.54 eV wide at half its height in the cold, and 0.58 eV at 300 K. The two states' parabolas cross 5.4 eV up, which is the classical barrier to capture without light. Any error in HSE06's gap passes into these energies. Stiff modes rule the phonons' mean energy, so the Huang–Rhys factor is a lower bound. The hole is taken from its band's edge, though by this method it first traps itself in this crystal, by 0.52 eV, which would lower the zero-phonon line by as much. In our tests in GaN, this method's emission peaks were 0.15 to 0.9 eV too low.", "The levels on the other site are only for information, and are from r²SCAN's energies in the first supercell, counted from HSE06's valence-band top. On O2 it costs 0.41 eV more in mid-gap, and has (+1/−1) at 4.95 eV.", "By this method an electron also traps itself in the perfect crystal, by perhaps 0.28 eV, so no more than the rest of its depth binds it to the defect.", "F₂ and O₂ are taken as no richer than at 1000 K and 1 bar, and all else is at 0 K. With the Fermi level less than 4.30 eV above the valence-band top its energy is below zero, so it would form until it had pushed the Fermi level back.", "The remaining notes are on the crystal's structure and ground state.", "The crystal lies 17 meV per atom above another structure of this formula, a measured one (COD 2300296) in space group P2_1/c."]}, "run_times": {"this_property": ["Our DFT code, r²SCAN single point (12 atoms, 72 k-points): 4 s on 4 vCPUs (AMD EPYC).", "Our DFT code, HSE06 single point with band energies (12 atoms, 36 k-points, bands at 8 k-points): 55 s on 16 vCPUs (Intel Xeon).", "Our DFT code, r²SCAN single point with band energies (12 atoms, 128 k-points, bands at 4 k-points): 6 s on 4 vCPUs (AMD EPYC).", "Our DFT code, r²SCAN DFPT Γ-point phonons, permittivity and Born charges with their ground state (12 atoms, 72 k-points, further k-points of its own for the field's response): 13 s on 16 vCPUs (AMD EPYC).", "pydefect, finite-size charge corrections, 38 runs: 2 to 6 s each on 4 vCPUs (AMD EPYC), summing to 1.7 min.", "Its runs, timed or not, include those on the perfect crystal, and any on an element, but not those behind its hull of competing phases."]}}